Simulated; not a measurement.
{"formula": "LaAg3F12", "space_group": "R-3c", "property": "band gap", "method": {"name": "HSE06, without phonons or spin–orbit coupling, but for the values that name the coupling", "program": "dft", "known_error": "In our one test on a compound with trivalent Cu, Ag or Au, the mixed-valent AgO, HSE06's gap was a few tenths of an eV narrower than the measured one, though it often overstates other metals' gaps between d levels."}, "notes": ["If this gap lies between the filled and the empty d levels of Ag, excitations within that shell can absorb light far below it.", "HSE06's band edges were sought on its k-mesh, at points where the ground state's bands lie at or near their edges, and where its own levels pointed to a narrower gap. So a place that symmetry doesn't fix is usually taken from those bands, and is only rough.", "Coordinates of k are in the reciprocal axes of the conventional cell."], "structure": {"cell": {"a": 10.047, "c": 14.808}, "sites": [["Ag", "18e", 0.3595, 0, 0.25], ["La", "6a", 0, 0, 0.25], ["F", "36f", 0.0446, 0.5191, 0.4211], ["F", "36f", 0.08, 0.1758, 0.5954]], "relaxed_in": "r²SCAN", "starting_structure": "a calculated one from the Alexandria database"}, "values": {"band_gap_eV": 3.58, "gap_type": "indirect, but nearly direct", "valence_top_at": "Γ", "conduction_bottom_at": "zone-boundary point k = (0, 0.5, 1)", "least_direct_gap_eV": 3.61, "least_direct_gap_at": "near k = (0, 0.35, 0.3)", "band_gap_with_spin_orbit_eV": 3.54}, "ground_state": {"method": "r²SCAN", "program": "dft", "energy_above_hull_meV_per_atom": 39, "band_gap_eV": 2.01, "magnetic_order": "none"}, "notes_on_the_results": {"notes": ["The gap with spin–orbit coupling is HSE06's, less the 0.04 eV that the coupling takes from the gap in r²SCAN on this structure.", "In hindsight, the test on AgO probably shows no error of HSE06's.", "The remaining notes are on the crystal's structure and ground state.", "The crystal's relaxation began in space group R3c with 32 atoms in the primitive cell, and ended within 0.03 Å of the higher symmetry of space group R-3c."]}, "run_times": {"this_property": ["HSE06 single point with band energies (32 atoms, 3×3×3 k-mesh, bands at 4 k-points): 83 s on 16 vCPUs (AMD EPYC).", "r²SCAN+SOC single point with band energies (32 atoms, 3×3×3 k-mesh, with a search for the band edges over many further k-points): 26 s on 16 vCPUs (AMD EPYC).", "Together these used 29 vCPU-minutes.", "Of these, the runs added for a study of the band edges with spin–orbit coupling (methods run: r²SCAN+SOC) used 6.9 vCPU-minutes.", "A calculation may also rest on runs that weren't added for it."]}}